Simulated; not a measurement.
{"formula": "Ta3VFe2", "space_group": "P4/mmm", "property": "plasma frequency and Fermi velocity", "method": {"name": "r²SCAN", "program": "The DFT code and BoltzTraP2 26.3.1", "known_error": "In our tests on 28 metals, its plasma frequencies missed the measured ones by 13% in the median and were mostly too high, most of all in the magnets Fe and FeSn, at 1.7 and 2.6 times the measured."}, "notes": ["BoltzTraP2 interpolated the bands from 759 irreducible k-points. The sums over the Fermi surface are at 300 K, without spin–orbit coupling. The plasma frequency is Drude's, unscreened. All electrons are taken to have one mean free path λ, which isn't calculated. Correlations that make electrons heavier are left out.", "These are the figures of the magnetic order that is given, and can change much with that order.", "The remaining notes are on the crystal's structure and ground state.", "r²SCAN puts the magnetic metals Cr, Fe and Co too low in energy beside many of their compounds, so one that has been made can seem unstable, most of all where that element is among its competing phases.", "r²SCAN can give a metal moments that are too large, or that the real one lacks, and can choose the wrong order."], "structure": {"cell": {"a": 3.082, "c": 9.347}, "sites": [["Ta", "1a", 0, 0, 0], ["Ta", "2g", 0, 0, 0.3261], ["V", "1d", 0.5, 0.5, 0.5], ["Fe", "2h", 0.5, 0.5, 0.1586]], "relaxed_in": "r²SCAN", "starting_structure": "a calculated one from the Alexandria database"}, "values": {"plasma_frequency_eV": 3.13, "rms_fermi_velocity_1e5_m_per_s": 3.11, "resistivity_times_mean_free_path_1e-16_ohm_m2": 17.3, "lowest_plasma_frequency_eV": 1.95, "highest_plasma_frequency_eV": 3.57, "resistivity_times_mean_free_path_along_best_axis_1e-16_ohm_m2": 13.0, "resistivity_times_mean_free_path_along_worst_axis_1e-16_ohm_m2": 53.2}, "ground_state": {"method": "r²SCAN", "program": "dft", "energy_above_hull_meV_per_atom": 60, "magnetic_order": "antiferromagnetic"}, "notes_on_the_results": {"notes": ["The plasma frequency is 3.57 eV in the ab plane and 1.95 along c, with a root mean square of 3.13. On their own k-mesh, these sums have 0.57 states per eV and atom at the Fermi level.", "The resistivity times λ is 13.0 × 10⁻¹⁶ Ω m² in the ab plane and 53.2 along c, with a harmonic mean of 17.3."]}, "run_times": {"this_property": ["r²SCAN single point with band energies, 8 runs (12 atoms, 512 k-points, spin-polarised): from 17 s (bands at 135 k-points) to 2.1 min (bands at 320 k-points) on 16 vCPUs, summing to 7.6 min.", "BoltzTraP2, band interpolation and Boltzmann transport, 4 runs (12 atoms, 18 bands): from 6 s (312 irreducible k-points) to 15 s (759 irreducible k-points) on 4 vCPUs (AMD EPYC), summing to 37 s.", "Together these used 2.1 vCPU-hours."]}}